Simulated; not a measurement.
{"formula": "LiVMoO4Cl", "space_group": "P2_1/m", "property": "orbital make-up of the electronic states", "method": {"name": "r²SCAN+U (U = 1 eV on V and 2.7 eV on Mo), with Löwdin's projections of the states", "program": "our DFT code", "known_error": "In our tests on eleven compounds of Cr to Ni, VASP's U, which acts on other orbitals than our DFT code's, gave the d states 1 to 9 points more of the valence edge, in one made the lowest empty state another band's, and moved the d states' centre up by up to 0.4 eV and the anion's p down by up to 0.6 in the five where those were compared, while another choice of orbitals often changes a share by 10 to 60% of itself."}, "notes": ["Our DFT code projects the states on free atoms' orbitals, made orthogonal by Löwdin's method, and our own script averages over energy, so counts and shares are approximate.", "A shell's centre is the mean energy of the middle 80% of its filled states, over all its element's atoms, and its marks are the means around their 10% and 90% points. Its count includes its share of the bonds, so a formally empty shell has one too.", "What a shell has below the lowest energy that is counted, as in the 2s bands of N, O and F, is left out, so its count can be short.", "Energies are from the valence-band top, and states are counted down to −12 eV. A shell may have gaps between its marks, so its centre is a mean and needn't be a level. Weight in a distant band can pull a mark far out, and the centre too.", "The U lowers the filled states of the shell that it acts on and raises the empty ones, so these figures depend on its size.", "The shares of the highest filled and the lowest empty state are means over any states that are degenerate with them. Those within 0.3 eV can differ, since a flatter band nearby can outweigh that state.", "The rest of the states lies in shells that aren't named, such as most elements' outer s, or in no orbital, as between the atoms. Most metals' empty p shells aren't projected on, so their neighbours' counts and shares take in part of that weight.", "The remaining notes are on the crystal's structure and ground state.", "In our tests on oxides, the gap in r²SCAN with a U missed measured ones by 0.5 eV on average, and was about as often too wide as too narrow.", "r²SCAN+U can choose the wrong magnetic order, or give one to a crystal that really has none."], "values": {"filled_shells": {"V 3d": {"electrons_per_atom": 3.4, "centre_eV": -1.46, "lower_mark_eV": -5.8, "upper_mark_eV": -0.1}, "Mo 4d": {"electrons_per_atom": 3.4, "centre_eV": -6.55, "lower_mark_eV": -7.3, "upper_mark_eV": -4.1}, "O 2p": {"electrons_per_atom": 4.9, "centre_eV": -5.09, "lower_mark_eV": -7.1, "upper_mark_eV": -3.5}, "Cl 3p": {"electrons_per_atom": 5.6, "centre_eV": -4.36, "lower_mark_eV": -5.8, "upper_mark_eV": -3.4}}, "shares_within_0.3_eV_of_the_valence_band_top_percent": {"V 3d": 79, "O 2p": 11, "Mo 4d": 8, "the rest": 2}, "shares_within_0.3_eV_of_the_conduction_band_bottom_percent": {"Mo 4d": 52, "O 2p": 33, "V 3d": 9, "the rest": 6}, "shares_of_the_highest_filled_state_percent": {"V 3d": 80, "O 2p": 12, "Mo 4d": 6, "Cl 3p": 1, "the rest": 1}, "shares_of_the_lowest_empty_state_percent": {"Mo 4d": 52, "O 2p": 31, "V 3d": 8, "the rest": 8}}, "structure": {"cell": {"a": 4.999, "b": 6.979, "c": 6.961, "beta": 91.5}, "sites": [["Li", "2a", 0, 0, 0], ["V", "2e", 0.3047, 0.25, 0.2457], ["Mo", "2e", 0.502, 0.25, 0.7602], ["O", "2e", 0.2512, 0.25, 0.9432], ["O", "2e", 0.3408, 0.25, 0.5347], ["O", "4f", 0.2925, 0.5429, 0.2123], ["Cl", "2e", 0.8031, 0.25, 0.2309]], "relaxed_in": "r²SCAN+U (U = 1 eV on V and 2.7 eV on Mo)", "starting_structure": "a calculated one from the Open Quantum Materials Database"}, "ground_state": {"method": "r²SCAN+U", "program": "our DFT code", "energy_above_hull_meV_per_atom": 125, "magnetic_order": "antiferromagnetic"}, "run_times": {"this_property": ["Our DFT code, r²SCAN+U single point with density of states (32 atoms, 36 k-points, 392-point k-mesh for the density of states, spin-polarised): 2.0 min on 16 vCPUs (Intel Xeon)."]}}